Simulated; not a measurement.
{"formula": "Zr3TaPd12", "space_group": "P4/mmm", "property": "electric field gradients and quadrupole couplings", "method": {"name": "r²SCAN", "program": "our DFT code", "known_error": "In our tests on 74 crystals, none a known magnet or with a U, 83 quadrupole couplings lay typically 10% from the measured ones, but small ones can be far off, and in four salts with nearly degenerate d orbitals Fe's Mössbauer splittings were mostly 1.6 to 3 times too large."}, "notes": ["The gradients are for atoms at rest. Vzz is the tensor's principal value of largest size. A coupling is the size of eQVzz/h, for the isotope's tabulated quadrupole moment Q (Stone, IAEA, INDC(NDS)-0833, 2021). A site's number counts its element's sites in the structure's order.", "Spin–orbit coupling is left out, which can move the gradients at and beside Ta. In our tests it moved some heavy elements' by next to nothing, and Bi's in Bi₂Se₃ by over half.", "The gradients are those of the magnetic state, whose order, uneven filling of the orbitals or slight distortion can give a site a gradient or an asymmetry that the structure's symmetry forbids. Where it makes a site's atoms differ, the largest is given. An NQR line leaves out the hyperfine field of that order, which would split it.", "The remaining notes are on the crystal's structure and ground state.", "The magnetic orders were compared without spin–orbit coupling, which is strong on Ta, and can change which is lowest."], "caution": "Some of these results are doubtful; see the notes after them.", "structure": {"cell": {"a": 3.984, "c": 15.935}, "sites": [["Zr", "1a", 0, 0, 0], ["Zr", "2g", 0, 0, 0.2512], ["Ta", "1b", 0, 0, 0.5], ["Pd", "1c", 0.5, 0.5, 0], ["Pd", "1d", 0.5, 0.5, 0.5], ["Pd", "2h", 0.5, 0.5, 0.2526], ["Pd", "4i", 0, 0.5, 0.1259], ["Pd", "4i", 0, 0.5, 0.3787]], "relaxed_in": "r²SCAN", "starting_structure": "a calculated one from the Alexandria database"}, "values": {"sites": {"Zr1": {"Vzz_1e21_V_per_m2": -0.56, "asymmetry": 0.0, "isotope": "91Zr", "quadrupole_coupling_size_MHz": 2.38, "highest_NQR_line_MHz": 0.715}, "Zr2": {"Vzz_1e21_V_per_m2": null}, "Ta": {"Vzz_1e21_V_per_m2": 5.82, "asymmetry": 0.0, "isotope": "181Ta", "quadrupole_coupling_size_MHz": 446, "highest_NQR_line_MHz": 95.7}, "Pd1": {"Vzz_1e21_V_per_m2": -9.31, "asymmetry": 0.0, "Vzz_axis": "along c", "isotope": "105Pd", "quadrupole_coupling_size_MHz": 149, "highest_NQR_line_MHz": 44.6}, "Pd2": {"Vzz_1e21_V_per_m2": -4.21, "asymmetry": 0.0, "Vzz_axis": "along c", "isotope": "105Pd", "quadrupole_coupling_size_MHz": 67.3, "highest_NQR_line_MHz": 20.2}, "Pd3": {"Vzz_1e21_V_per_m2": -9.22, "asymmetry": 0.0, "Vzz_axis": "along c", "isotope": "105Pd", "quadrupole_coupling_size_MHz": 147, "highest_NQR_line_MHz": 44.2}, "Pd4": {"Vzz_1e21_V_per_m2": -8.95, "asymmetry": 0.12, "Vzz_axis": "at right angles to c", "isotope": "105Pd", "quadrupole_coupling_size_MHz": 143, "highest_NQR_line_MHz": 42.7}, "Pd5": {"Vzz_1e21_V_per_m2": -7.71, "asymmetry": 0.12, "Vzz_axis": "at right angles to c", "isotope": "105Pd", "quadrupole_coupling_size_MHz": 123, "highest_NQR_line_MHz": 36.8}}}, "ground_state": {"method": "r²SCAN", "program": "our DFT code", "energy_above_hull_meV_per_atom": 71, "magnetic_order": "ferromagnetic", "kind_of_order_is_decided_in_this_method": false}, "notes_on_the_results": {"notes": ["In 10²¹ V/m², Vzz comes out as −0.2 (asymmetry 0.00) at Zr2. That isn't given as a value, since it changes much with the k-points.", "By Löwdin's projections, Pd1's d orbitals hold 9.28 electrons, and dxy + dx²−y² − (dxz + dyz)/2 − dz² is −0.06, with z along the axis of Vzz; Pd3's d orbitals hold 9.28 electrons, and dxy + dx²−y² − (dxz + dyz)/2 − dz² is −0.06, with z along the axis of Vzz; Pd4's d orbitals hold 9.28 electrons, and dxy + dx²−y² − (dxz + dyz)/2 − dz² is −0.06, with z along the axis of Vzz. These counts move charge from anions to cations, so they compare only between sites with like neighbours, and to about 0.03 electron. A positive imbalance makes Vzz more positive, but uneven p orbitals, which aren't counted, often outweigh it.", "The gradient at Pd1, Pd2, Pd3, Pd4 and Pd5 is what is left of large parts that cancel. In our repeats of gradients over 0.3 × 10²¹ V/m² that passed our other checks, our DFT code's and VASP's sizes differed by over a quarter at 3 of 36 sites of Pd and 12 of 55 of Pt.", "At Zr1 and Ta, a coarser mesh of k-points may change the gradient by up to a quarter, or by 0.04 × 10²¹ V/m² where it is small.", "The remaining notes are on the crystal's structure and ground state.", "The magnetic order is undecided, since the lowest states are too close to rank with confidence. DFT often gives a metal weak moments that the real one lacks, so this one's may not be real.", "Spin–orbit coupling takes the ground state's largest spin moment from 0.32 to 0.14 μB."]}, "run_times": {"this_property": ["Our DFT code, r²SCAN single point with electric field gradients, 2 runs (16 atoms, spin-polarised): 36 s (768 k-points) and 89 s (392 k-points) on 16 vCPUs.", "Our DFT code, r²SCAN single point (16 atoms, 1,152 k-points, spin-polarised): 69 s on 16 vCPUs (AMD EPYC).", "Together these used 52 vCPU-minutes."]}}